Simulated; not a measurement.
{"formula": "Pd8Sb", "space_group": "I4/mmm", "property": "relaxed structure and formation energy", "method": {"name": "r²SCAN", "program": "dft", "known_error": "On alloys and other crystals with few anions or none in our tests, it missed measured formation enthalpies by 0.05 eV per atom and volumes by 1.5% on average. Its competing phases and elements may have used any of our builds. Put on one zero, their energies agreed within 0.13 meV per atom in nine of ten, but about one magnetic run in fifty ended in another state."}, "notes": ["A learned potential took the relaxation's first steps, and DFT finished it. No distortion of lower symmetry was looked for, except any that an order of spins or orbitals brings, so the crystal may be unstable against one.", "The values with spin–orbit coupling rest on a further run, with no atom moved. All the others leave it out.", "The hull is built from a list of measured and predicted phases of these elements, in the same method. Most of those were relaxed by a learned potential and then loosely by DFT, which in a few left the potential's cell as it was.", "In our tests the cohesive energies of 22 transition metals missed by 0.4 eV per atom on average, and a compound carries its elements' errors in proportion.", "The states at the Fermi level are averaged over about 0.1 eV.", "A label such as Pd1 counts that element's sites, in the structure's order.", "The formation energy is relative to fcc Pd (ferromagnetic in r²SCAN, unlike the real metal; the moments lower that metal by about 10 meV per Pd atom) and rhombohedral Sb.", "Our list of phases has no other structure of this formula, so none was compared."], "structure": {"cell": {"a": 8.316, "c": 4.012}, "sites": [["Pd", "8h", 0.333, 0.333, 0], ["Pd", "8i", 0.3338, 0, 0], ["Sb", "2a", 0, 0, 0]], "relaxed_in": "r²SCAN", "before_relaxation": {"source": "a calculated one from the Alexandria database", "space_group": "I4/mmm", "cell": {"a": 8.386, "c": 4.06}, "sites": [["Pd", "8h", 0.333, 0.333, 0], ["Pd", "8i", 0.3337, 0, 0], ["Sb", "2a", 0, 0, 0]]}}, "values": {"formation_energy_eV_per_atom": -0.212, "energy_above_hull_meV_per_atom": 1, "cohesive_energy_eV_per_atom": 4.14, "band_gap_eV": 0.0, "states_at_fermi_level_per_eV_per_atom": 0.99, "unenhanced_sommerfeld_coefficient_mJ_per_K2_per_mol_of_atoms": 2.32, "density_g_per_cm3": 11.65, "volume_Å3_per_atom": 15.41, "magnetic_order": "none", "formation_energy_with_spin_orbit_eV_per_atom": -0.209, "band_gap_with_spin_orbit_eV": 0.0, "states_at_fermi_level_with_spin_orbit_per_eV_per_atom": 0.98, "dimensions_of_bonding": 3, "is_polar": false, "nearest_neighbours_Å": {"Pd–Pd": 2.76, "Pd–Sb": 2.78}, "neighbours": {"Pd1": "10 Pd at 2.77 to 2.81 Å and 2 Sb at 2.81 Å [cuboctahedron]", "Pd2": "11 Pd at 2.76 to 2.81 Å and 1 Sb at 2.78 Å [cuboctahedron]", "Sb": "12 Pd (4 at 2.78 and 8 at 2.81 Å) [cuboctahedron]"}, "lowest_mixture_of_other_formulas": [{"formula": "Pd13Sb2", "space_group": "P-1", "share_of_atoms": 0.833, "formation_energy_eV_per_atom": -0.256, "structure_is_by_analogy": true}, {"formula": "Pd", "share_of_atoms": 0.167}], "energy_above_that_mixture_meV_per_atom": 1}, "notes_on_the_results": {"notes": ["The relaxed crystal is itself among the listed phases, one from Alexandria.", "No lower state came from starting with parallel or opposed spins."]}, "run_times": {"relaxation_and_ground_state": ["The learned potential PET-MAD, first guess at the structure, which DFT may not use (9 atoms): 12 s on 4 vCPUs (AMD EPYC).", "r²SCAN single point, 9 runs (9 atoms): from 6 s (81 k-points, spin-polarised) to 38 s (320 k-points, spin-polarised, light settings) on 4 vCPUs, summing to 2.2 min.", "r²SCAN single point, 3 runs (spin-polarised, light settings): from 12 s (9 atoms, 320 k-points) to 44 s (18 atoms, 160 k-points) on 16 vCPUs (Intel Xeon), summing to 77 s.", "r²SCAN relaxation (9 atoms, 320 k-points, 4 steps): 3 s on one H100 GPU.", "r²SCAN relaxation (9 atoms, 648 k-points, 4 steps): 41 s on 16 vCPUs (Intel Xeon).", "r²SCAN single point with band energies (9 atoms, 320 k-points, bands at 150 k-points): 10 s on 16 vCPUs (AMD EPYC).", "r²SCAN single point with density of states (9 atoms, 192 k-points, 1,536-point k-mesh for the density of states): 18 s on 4 vCPUs (Intel Xeon 6975P-C).", "r²SCAN+SOC single point with density of states (9 atoms, 192 k-points, 1,536-point k-mesh for the density of states): 18 s on 16 vCPUs (AMD EPYC).", "Together these used 50 vCPU-minutes and 3 s of an H100."]}}